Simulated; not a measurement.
{"formula": "Sr2CaSbN", "space_group": "P4/mmm", "property": "spin–orbit splittings at the band edges", "method": {"name": "r²SCAN with spin–orbit coupling", "program": "dft", "known_error": "In our tests on 11 semiconductors with no atom heavier than tellurium, r²SCAN's split-off energies were typically 5% under the measured ones (in Carrier and Wei, arXiv:cond-mat/0403409), while its gaps are usually too narrow, and its spin splittings have had only one test against measurement (Sakano et al., arXiv:1205.3005)."}, "notes": ["The bands, and so the gap, were made self-consistent with spin–orbit coupling, with no atom moved.", "The crystal has an inversion, which with time reversal keeps every level twofold, so no band's spins are split."], "caution": "The crystal's structure or ground state is in some doubt; see the notes after the results.", "values": {"r²SCAN_gap_without_the_coupling_eV": 0.45, "r²SCAN_gap_with_the_coupling_eV": 0.4, "valence_top_at": "Γ", "conduction_bottom_at": "Γ", "valence_spin_splitting_meV": 0, "valence_spin_splitting_coefficient_α_eV_Å": 0, "conduction_spin_splitting_meV": 0, "conduction_spin_splitting_coefficient_α_eV_Å": 0}, "structure": {"cell": {"a": 5.16, "c": 4.865}, "sites": [["Sr", "2e", 0, 0.5, 0.5], ["Ca", "1a", 0, 0, 0], ["Sb", "1c", 0.5, 0.5, 0], ["N", "1b", 0, 0, 0.5]], "relaxed_in": "r²SCAN+rVV10", "starting_structure": "a calculated one from the Alexandria database"}, "ground_state": {"method": "r²SCAN+rVV10", "program": "dft", "energy_above_hull_meV_per_atom": 16, "magnetic_order": "none"}, "notes_on_the_results": {"notes": ["Without the coupling, the valence edge at Γ has three levels within 125 meV. With it, the second pair of levels there lies 22 meV lower than the first, and the third 238 meV lower. The closest fit to one threefold level has a split-off energy of 192 meV. That doesn't count as a value, since the fit misses one of the levels by 22 meV.", "Without the coupling, the conduction edge isn't a threefold level that lies clear of the other bands, so it gets no split-off energy.", "The remaining notes are on the crystal's structure and ground state.", "In r²SCAN+rVV10, a gap as narrow as this crystal's is often half the real one, or less."]}, "run_times": {"this_property": ["r²SCAN single point, 2 runs (5 atoms): 6 s (5×5×5 k-mesh) and 6 s (288 k-points) on 4 vCPUs (AMD EPYC).", "r²SCAN single point with band energies, 2 runs (5 atoms, 180 k-points): 6 s (bands at 3 k-points) and 11 s (bands at 100 k-points) on 4 vCPUs (AMD EPYC).", "r²SCAN+SOC single point with band energies (5 atoms, 108 k-points, with a search for the band edges over many further k-points): 7 s on 16 vCPUs (AMD EPYC).", "Together these used 3.8 vCPU-minutes."]}}